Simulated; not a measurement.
{"film": "amorphous In–Zn oxide (In:Zn = 5:1)", "defect": "two H in an oxygen vacancy", "series": "Pairs of H in oxygen vacancies in amorphous In–Zn oxide (In:Zn = 5:1), from site to site", "method": "Plane-wave PAW DFT in our DFT code, at the one k-point (¼, ¼, ¼) and at the film's own fixed lattice. r²SCAN found the structures, with the middle of a smooth cutoff at 330 eV in the searches and then at 540 eV. HSE06, DD-PBE0 and HISS are single points at those structures, at 510 eV. DD-PBE0 has 1/ε∞ = 0.244 of exact exchange, by the film's calculated ε∞, and HISS is a double range-separated hybrid. An even number of electrons was relaxed without spin, and then tested for a lower magnetic state in r²SCAN, but in the hybrids only at saddles with a narrow gap. \"HSE06, relaxed\" is no single point, but has each structure converged again in HSE06. At each charge DFT relaxed starting structures about the site, and for a full shell that stayed there a learned potential proposed more. The lowest form at the site was taken, which needn't be the lowest in the cell. Where hops were searched, it then settled, step by step, into any lower minimum that it reaches with its electrons kept, either over less than 0.2 eV or, if that minimum is no hop away, by a way no higher than its lowest hop. Values are for the settled form unless they say otherwise. At charge 0 only forms with both H on metals were searched, and others may lie lower. At +2, which was searched less widely, the pair is H₂, or one H on metal with a hydroxyl near it. A formation energy has the Fermi level at the conduction edge, counts O from ½O₂ and H from ½H₂ at rest, and has Kumagai and Oba's correction for a charge's images. A level (q/q′) is the Fermi level at which those charges tie. Levels are counted from the same method's conduction edge in the perfect cell, with its atoms at rest, so a negative one is in the gap and a positive one in the band. That edge is at Γ, from a 2×2×2 mesh. Electrons that spread over more than a quarter of the atoms are the band's, and give no value. Atoms' shares and charges, lengths and harmonic wavenumbers are r²SCAN's. A free energy adds the ideal gas and three modes for each atom that comes or goes, and no other change in the film's vibrations or edges. To see whether the glass itself had relaxed, each full shell's form was undone, with any missing O put back in the best of up to 25 holes. A form one hop away wasn't, and may include such a gain. It's the end of one of the lowest few hops, and others may end lower. In, Ga and Zn count as bonded to O within 2.65, 2.35 and 2.5 Å, and to H within 2.45, 2.2 and 2.25. A bond to O is broken or made if it passes that by 0.15 Å on both sides. Coordinates are in Å from the O, the vacant site, the H or the middle of two H.", "film's_making": "The film is modelled by 7 cubic, periodic and stoichiometric cells of 174 atoms, with no surface and no hydrogen of their own. A learned potential cooled each from a melt, at 30 K/ps from 1,900 to 700 K, at no pressure. Most compositions were cooled more slowly, but those like this one then tend to crystallise. 1 more of this film's cells was dropped for beginning to crystallise. r²SCAN relaxed the cells to zero pressure, though a cube keeps a shear stress of about 1 GPa, and aged them: it put a vacancy (neutral, and +2) or a proton at each O, or a hydride beside each metal atom, relaxed, undid that and relaxed again, and kept any form that was over 0.04 eV lower with no O–O or metal–metal bond. A wider search can still find lower ones. A sputtered or ALD film isn't made so, and its structure may differ.", "known_errors": "At 34 sites r²SCAN's search was repeated with twice the effort and another seed. Of their 60 forms, 49 kept their energy within 0.05 eV. Seven came out lower, by up to 0.4 eV (about 30% of r²SCAN's gap), and four higher, by up to 0.75. Forms in five compositions were relaxed again in cells eight times as large, in r²SCAN at the lower cutoff and with no new search. Some bare vacancies then gave their electrons to the band, and fell by 0.4 to 1.5 eV (30% of r²SCAN's gap or more), so the small cell can hold forms that a film wouldn't. They were all three neutral ones whose filled level lay within 0.3 eV of the conduction edge, three of 13 from there to 0.7, and seven of nine at +1 within 0.6, but none of 13 deeper forms. With electrons kept at the defect, 39 levels moved by 0.05 eV (root mean square; 4% of that gap), and 81 formation energies by 0.06, but 20 others, in which more than five atoms move over 0.5 Å, by 0.18 (15%). At the same structures, 16 r²SCAN levels differed in VASP by 0.04 eV, and 40 formation energies by 0.07 (root mean squares; 3 and 5% of the gap). From each method's conduction edge, 29 levels lay on average 0.57 eV higher in r²SCAN than in the RPA with G₀W₀'s edge, and 0.40 higher in HSE06 (19 and 14% of G₀W₀'s gap). DD-PBE0's and HISS's differed from the RPA's by 2 and 5% of it (root mean squares), though their gaps are 17% wider.", "lab_check": "We found no measured thermodynamic level or formation energy of this defect in an amorphous film, so those and their trends with composition are unchecked. HSE06's gap of amorphous InGaZnO₄ is 21% under measured ones, and DD-PBE0's and HISS's are 8 to 9% over.", "cell": {"atoms": "In60 Zn12 O102", "side_Å": 13.26, "film's_density_g/cm³": 6.63}, "site": "cell 7, site 101 (In3), an O that was chosen at random, apart from its cell's others", "that_O_in_the_perfect_film": {"its_metals_(and_how_many_O_each_has)": "In at 2.10 Å (5 O), In at 2.11 Å (6 O), In at 2.15 Å (5 O)", "Bader_charge_e": -1.27, "electron's_potential_energy_over_the_mean_at_O_eV": 0.14, "atoms_within_3.5_Å_xyz": "O 0.00 0.00 0.00; In 0.28 1.95 -0.72; In -0.33 -1.33 -1.62; In 1.88 -0.69 0.78; O 2.08 -1.11 -1.28; O -1.82 1.89 -1.03; O 0.98 -2.10 1.95; In -2.99 0.47 0.20; O -2.56 -0.76 -1.48; O -1.12 -2.89 -0.22; O 0.42 2.96 1.12; O 2.75 1.09 1.36; In -1.03 -2.35 2.03; O 0.93 1.59 -2.74; O -2.52 1.36 1.97"}, "cell's_gap_eV": {"r²SCAN": 0.7, "HSE06": 1.76, "DD-PBE0": 2.39, "HISS": 2.64, "HSE06, relaxed": 1.83}, "calculated_static_permittivity_in_the_correction": 15.4, "charges": [{"charge": "+2", "starting_structures": "31, of which 3 went to another place or bonding", "hydrogen_is": "one H on metal and a hydroxyl", "hydrogen": [{"nearest_O_Å": 2.417, "its_metals": "In at 1.81 Å (4 O), In at 2.09 Å (5 O)", "other_H_Å": 3.959, "Bader_charge_e": -0.43}, {"nearest_O_Å": 1.002, "next_O_Å": 1.73, "between_those_O_Å": 2.72, "nearest_O's_metals": "In at 2.14 Å (4 O), In at 2.20 Å (5 O), In at 2.58 Å (6 O)", "other_H_Å": 3.959, "Bader_charge_e": 0.62}], "from_the_chosen_site_Å": 2.16, "film's_change": {"furthest_move": "O by 1.05 Å", "move_over_0.5_Å": "6 O and 1 In", "bonds_broken": "4 In–O and 2 Zn–O", "bonds_made": "3 In–O and 2 Zn–O"}, "atoms_within_3.5_Å_xyz": "In 0.49 0.28 0.87; O 0.54 0.78 -1.22; O -1.64 0.28 0.53; H 0.20 -1.44 1.34; H -0.20 1.44 -1.34; In -2.19 -0.58 -1.45; O 2.71 0.55 0.20; In -0.06 -2.89 -0.15; O 0.65 1.41 2.60; O -0.68 -2.17 -2.06; O -2.23 -2.35 0.09; O -1.45 2.63 -1.28; O 2.07 -2.54 0.27; Zn 2.93 -1.19 -0.94; In 2.35 2.03 -1.29; In 0.40 -0.66 -3.35; In -2.83 -1.12 1.72", "H's_wavenumbers_cm⁻¹": [2999, 1471, 1151, 1053, 793, 674], "formation_energy_eV": {"r²SCAN": 1.09, "HSE06": 1.09, "DD-PBE0": 1.65, "HISS": 1.98, "HSE06, relaxed": 1.19}, "of_which_the_images'_correction_in_r²SCAN_eV": 0.31, "to_add_for_a_free_energy_eV": {"note": "Those two gases can't be in equilibrium together. In H₂, water sets a far lower potential for O, which wasn't calculated."}}, {"charge": "+1", "starting_structures": "2, of which 1 trapped their charge elsewhere in the film and 1 gave electrons to the conduction band", "no_form": "r²SCAN found none here, and the hybrids weren't tried."}, {"charge": "0", "starting_structures": "39", "hydrogen_is": "two H on metals", "hydrogen": [{"nearest_O_Å": 2.536, "its_metals": "In at 1.82 Å (4 O), In at 1.94 Å (3 O)", "other_H_Å": 3.575, "Bader_charge_e": -0.43}, {"nearest_O_Å": 2.653, "its_metals": "In at 1.85 Å (3 O)", "other_H_Å": 3.575, "Bader_charge_e": -0.47}], "from_the_chosen_site_Å": 1.53, "film's_change": {"furthest_move": "O by 1.53 Å", "move_over_0.5_Å": "5 O", "bonds_broken": "2 In–O and 3 Zn–O", "bonds_made": "2 In–O and 3 Zn–O"}, "atoms_within_3.5_Å_xyz": "In 0.31 0.35 0.42; H 1.48 -0.77 -0.64; H -1.48 0.77 0.64; O -0.11 0.95 -1.62; O -0.06 -1.30 1.60; O 1.57 1.87 1.01; In -1.58 -0.43 -2.19; O -2.19 -1.92 -0.64; In -2.11 -1.39 1.71; In 1.50 -2.23 -1.74; In -0.83 3.00 -1.34", "H's_wavenumbers_cm⁻¹": [1604, 1393, 730, 712, 656, 517], "formation_energy_eV": {"r²SCAN": 3.91, "HSE06": 3.72, "DD-PBE0": 3.72, "HISS": 3.93, "HSE06, relaxed": 3.67}, "a_lower_form_one_hop_away": {"hop": "from two H on metals to one H on metal and a hydroxyl", "barrier_in_r²SCAN_eV": 1.19, "formation_energy_eV": {"r²SCAN": 3.78, "HSE06": 3.55, "DD-PBE0": 3.55, "HISS": 3.93, "HSE06, relaxed": 3.54}}, "formation_energy_at_the_chosen_site,_before_it_settles_eV": {"r²SCAN": 4.37, "HSE06": 4.21, "DD-PBE0": 4.21, "HISS": 4.4, "HSE06, relaxed": 4.18}, "to_add_for_a_free_energy_eV": {"for its H, against 0.05 bar of H₂": {"100 °C": 0.57}, "note": "Those two gases can't be in equilibrium together. In H₂, water sets a far lower potential for O, which wasn't calculated."}}], "level_(+2/0)_from_the_conduction_edge_eV": {"r²SCAN": 1.41, "HSE06": 1.31, "DD-PBE0": 1.03, "HISS": 0.97, "HSE06, relaxed": 1.24}, "that_level_with_the_lower_forms_one_hop_away_eV": {"r²SCAN": 1.34, "HSE06": 1.23, "DD-PBE0": 0.95, "HISS": 0.97, "HSE06, relaxed": 1.18}, "stable_charge_at_the_conduction_edge,_before_any_hop": {"r²SCAN": "+2", "HSE06": "+2", "DD-PBE0": "+2", "HISS": "+2", "HSE06, relaxed": "+2"}, "those_methods_agree_on_it": true, "notes": ["At charge 0, it settled outside the places or the bonding that were searched, and the values are for where it went."], "note_on_the_runs": "A run of rough relaxations has up to four, with the time of all and the steps of the longest.", "run_times": ["rough r²SCAN relaxations of a search, in our DFT code, 26 runs (174 to 175 atoms): 67 to 780 s each on 8 vCPUs (AMD EPYC).", "relaxations with a learned potential, and not DFT, 2 runs (175 atoms): 4 s each on one shared H100.", "rough r²SCAN relaxations of a search, in our DFT code, 16 runs (174 to 175 atoms): 136 to 2,537 s each on 4 vCPUs (AMD EPYC, Intel Xeon).", "r²SCAN relaxation and single point, in our DFT code, 5 runs (174 to 175 atoms): 188 to 375 s each on 8 vCPUs (AMD EPYC, Intel Xeon).", "single points in HSE06, DD-PBE0, HISS, with the search for lower states, in our DFT code, 3 runs (175 atoms): 41 to 64 s each on one H100.", "HSE06 relaxation and single point, in our DFT code, 3 runs (175 atoms): 24 to 28 s each on one H100.", "r²SCAN force constants by finite differences, in our DFT code, 3 runs (174 to 175 atoms): 306 to 552 s each on 8 vCPUs (AMD EPYC, Intel Xeon).", "the molecule O₂ in each method, in our DFT code (2 atoms): 76 s on one H200.", "the molecule H₂ in each method, in our DFT code (2 atoms): 63 s on one H200.", "rough r²SCAN relaxations of a search, in our DFT code (174 atoms): 8 s on one H200.", "r²SCAN relaxation and single point, in our DFT code (174 atoms): 17 s on one H200.", "single points in HSE06, DD-PBE0, HISS, with the search for lower states, in our DFT code (174 atoms): 43 s on one H200.", "HSE06 relaxation and single point, in our DFT code (174 atoms): 25 s on one H200.", "single points in r²SCAN, HSE06, DD-PBE0, HISS, with the search for lower states, in our DFT code (174 atoms): 135 s on one H200.", "single points in HSE06, with the search for lower states, in our DFT code (174 atoms): 39 s on one H200."]}